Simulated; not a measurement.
{"series": "Core levels after adsorption of SiH4 on bare silicides and aluminides", "what_changes": "the compound", "about": "These values are gathered from the members' own records, and the series may have further members that aren't given here. A pair of members is compared in the methods that have both. The methods disagree on it if two put it in opposite orders, each by more than any stated margin, and it's otherwise too close to tell if one is within that margin. Signs are counted likewise. A percentage is null where the mean size is within the margin. Agreement between methods doesn't show that they're right.", "quantities": [{"quantity": "Si 2p3/2 binding energy from the Fermi level, in eV", "methods_and_checks": ["Plane-wave PAW DFT in VASP 6.6.1, as the difference of total energies with and without a core hole, corrected on a surface for the hole's periodic images. Each functional takes the same structure, which r²SCAN+rVV10 in our DFT code relaxed, mostly from a learned potential's proposal. Each element's binding energies are tied to one measured line, so the functionals' agreement on their size shows little, and it's their changes between members that test them. The runs have a frozen core, and on our test molecules r²SCAN's 2p shifts of Al, Si, P and S were on average 6 to 7% larger than all-electron PySCF's, by up to 0.6 eV, and some metals' were off by as large a share or more. A small shift whose initial- and final-state parts nearly cancel can be off by a larger one. A member with unlike atoms of an element gives the sort that its note names. Unless the quantity names an element, that atom can be of another element from one member to the next, as the one that binds comes first. Outside metals each face has its own zero, its vacuum level, so a change of binding energy between faces includes that of their potentials, and spectra wouldn't show it as it stands. Members can differ in their site and coverage, and their own records have the known errors."], "members": [{"member": "bare C54-TiSi₂(001)", "note": "2p3/2 of Si in SiH4, bonded to 4 H, and to Ti of the surface; its sort is unchecked against measurements", "r²SCAN": 99.92, "RPBE": 99.94, "PBEsol": 99.96}, {"member": "bare NiSi(010), in the setting Pnma, whose b is the shortest axis", "note": "2p3/2 of Si in SiH4, bonded to 4 H, and to 2 Ni of the surface; its sort is unchecked against measurements", "r²SCAN": 100.16, "RPBE": 100.19, "PBEsol": 100.19}, {"member": "bare NiAl(110)", "note": "2p3/2 of Si in SiH4, bonded to 4 H, and to 2 Ni of the surface; its own record has a doubt; its sort is unchecked against measurements", "r²SCAN": 100.16, "RPBE": 100.19, "PBEsol": 100.19}], "agreement": {"margin": 0.1, "all methods": {"on_each_member's_sign": {"agree": 3, "disagree": 0}, "on_each_pair's_order": {"agree": 2, "disagree": 0, "too_close_to_tell": 1}}, "RPBE against r²SCAN": {"on_each_member's_sign": {"agree": 3, "disagree": 0}, "on_each_pair's_order": {"agree": 2, "disagree": 0, "too_close_to_tell": 1}, "mean_difference": 0.0267, "mean_absolute_difference_as_percent_of_the_mean_size": 0.0, "mean_absolute_difference_in_changes_between_members_as_percent_of_their_mean_size": 4.2}, "PBEsol against r²SCAN": {"on_each_member's_sign": {"agree": 3, "disagree": 0}, "on_each_pair's_order": {"agree": 2, "disagree": 0, "too_close_to_tell": 1}, "mean_difference": 0.0333, "mean_absolute_difference_as_percent_of_the_mean_size": 0.0, "mean_absolute_difference_in_changes_between_members_as_percent_of_their_mean_size": 4.2}}}, {"quantity": "shift from free SiH4's Si bonded to 4 H, in eV", "methods_and_checks": ["Plane-wave PAW DFT in VASP 6.6.1, as the difference of total energies with and without a core hole, corrected on a surface for the hole's periodic images. Each functional takes the same structure, which r²SCAN+rVV10 in our DFT code relaxed, mostly from a learned potential's proposal. Each element's binding energies are tied to one measured line, so the functionals' agreement on their size shows little, and it's their changes between members that test them. The runs have a frozen core, and on our test molecules r²SCAN's 2p shifts of Al, Si, P and S were on average 6 to 7% larger than all-electron PySCF's, by up to 0.6 eV, and some metals' were off by as large a share or more. A small shift whose initial- and final-state parts nearly cancel can be off by a larger one. A member with unlike atoms of an element gives the sort that its note names. Unless the quantity names an element, that atom can be of another element from one member to the next, as the one that binds comes first. Outside metals each face has its own zero, its vacuum level, so a change of binding energy between faces includes that of their potentials, and spectra wouldn't show it as it stands. Members can differ in their site and coverage, and their own records have the known errors."], "members": [{"member": "bare C54-TiSi₂(001)", "note": "2p3/2 of Si in SiH4, bonded to 4 H, and to Ti of the surface; counted from free SiH4's Si bonded to 4 H; its sort is unchecked against measurements", "r²SCAN": -3.42, "RPBE": -3.5, "PBEsol": -3.29}, {"member": "bare NiSi(010), in the setting Pnma, whose b is the shortest axis", "note": "2p3/2 of Si in SiH4, bonded to 4 H, and to 2 Ni of the surface; counted from free SiH4's Si bonded to 4 H; its sort is unchecked against measurements", "r²SCAN": -2.22, "RPBE": -2.37, "PBEsol": -2.18}, {"member": "bare NiAl(110)", "note": "2p3/2 of Si in SiH4, bonded to 4 H, and to 2 Ni of the surface; counted from free SiH4's Si bonded to 4 H; its own record has a doubt; its sort is unchecked against measurements", "r²SCAN": -2.12, "RPBE": -2.3, "PBEsol": -2.1}], "agreement": {"margin": 0.1, "all methods": {"on_each_member's_sign": {"agree": 3, "disagree": 0}, "on_each_pair's_order": {"agree": 2, "disagree": 0, "too_close_to_tell": 1}}, "RPBE against r²SCAN": {"on_each_member's_sign": {"agree": 3, "disagree": 0}, "on_each_pair's_order": {"agree": 2, "disagree": 0, "too_close_to_tell": 1}, "mean_difference": -0.137, "mean_absolute_difference_as_percent_of_the_mean_size": 5.3, "mean_absolute_difference_in_changes_between_members_as_percent_of_their_mean_size": 7.7}, "PBEsol against r²SCAN": {"on_each_member's_sign": {"agree": 3, "disagree": 0}, "on_each_pair's_order": {"agree": 2, "disagree": 0, "too_close_to_tell": 1}, "mean_difference": 0.0633, "mean_absolute_difference_as_percent_of_the_mean_size": 2.4, "mean_absolute_difference_in_changes_between_members_as_percent_of_their_mean_size": 8.5}}}, {"quantity": "shift from the substrate's own line, of a surface atom that the species has changed, in eV", "methods_and_checks": ["Plane-wave PAW DFT in VASP 6.6.1, as the difference of total energies with and without a core hole, corrected on a surface for the hole's periodic images. Each functional takes the same structure, which r²SCAN+rVV10 in our DFT code relaxed, mostly from a learned potential's proposal. Each element's binding energies are tied to one measured line, so the functionals' agreement on their size shows little, and it's their changes between members that test them. The runs have a frozen core, and on our test molecules r²SCAN's 2p shifts of Al, Si, P and S were on average 6 to 7% larger than all-electron PySCF's, by up to 0.6 eV, and some metals' were off by as large a share or more. A small shift whose initial- and final-state parts nearly cancel can be off by a larger one. A member with unlike atoms of an element gives the sort that its note names. Unless the quantity names an element, that atom can be of another element from one member to the next, as the one that binds comes first. Outside metals each face has its own zero, its vacuum level, so a change of binding energy between faces includes that of their potentials, and spectra wouldn't show it as it stands. Members can differ in their site and coverage, and their own records have the known errors."], "members": [{"member": "bare C54-TiSi₂(001)", "note": "2p3/2 of surface Ti bonded to H and 7 Si, and to Si of the species; its sort is unchecked against measurements", "r²SCAN": 0.54, "RPBE": 0.49, "PBEsol": 0.47}, {"member": "bare NiSi(010), in the setting Pnma, whose b is the shortest axis", "note": "2p3/2 of surface Ni bonded to H and 5 Si, and to Si of the species; its sort is unchecked against measurements", "r²SCAN": -0.51, "RPBE": -0.48, "PBEsol": -0.46}, {"member": "bare NiAl(110)", "note": "2p3/2 of surface Ni bonded to H, 6 Al and 4 Ni, and to Si of the species; its own record has a doubt; its sort is unchecked against measurements", "r²SCAN": 0.51, "RPBE": 0.47, "PBEsol": 0.46}], "agreement": {"margin": 0.1, "all methods": {"on_each_member's_sign": {"agree": 3, "disagree": 0}, "on_each_pair's_order": {"agree": 2, "disagree": 0, "too_close_to_tell": 1}}, "RPBE against r²SCAN": {"on_each_member's_sign": {"agree": 3, "disagree": 0}, "on_each_pair's_order": {"agree": 2, "disagree": 0, "too_close_to_tell": 1}, "mean_difference": -0.02, "mean_absolute_difference_as_percent_of_the_mean_size": 7.7, "mean_absolute_difference_in_changes_between_members_as_percent_of_their_mean_size": 7.6}, "PBEsol against r²SCAN": {"on_each_member's_sign": {"agree": 3, "disagree": 0}, "on_each_pair's_order": {"agree": 2, "disagree": 0, "too_close_to_tell": 1}, "mean_difference": -0.0233, "mean_absolute_difference_as_percent_of_the_mean_size": 10.9, "mean_absolute_difference_in_changes_between_members_as_percent_of_their_mean_size": 11.4}}}]}